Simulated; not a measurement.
{"material": "amorphous Zr₀.₉Dy₀.₁O₁.₉₅ on GaN", "family": "amorphous insulators on GaN and silicon carbide", "design": {"channel": "GaN", "host": "Zr", "guest": "Dy", "share": 0.1, "nitrogen": 0}, "what": "one periodic stack of amorphous Zr₀.₉Dy₀.₁O₁.₉₅ and GaN(0001), with two interfaces", "formula": "Dy4Ga120Zr32H18N120O79", "method": "Quenched from the melt with the learned potential PET-MAD, and partly relaxed in r²SCAN (our DFT code) with the channel's inner planes held. The barriers use this stack's line-up, HSE06 edges for the channel, and dielectric-dependent PBE0 edges for the vibrating glass. The channel is two mirrored halves, whose backs are capped with hydrogen and face each other across a gap.", "check_against_measurements": {"summary": "Barriers for holes were compared with 18 photoemission values from three groups, mostly of simple oxides on GaN. A change of insulator within one group's values was 0.63 eV off, against 1.03 eV for predicting no change, but among the metal oxides alone it was hardly better than predicting no change. Barriers for electrons failed the same check (1.6 eV off, no better than no change), and oxynitrides, the interface's own dipole and the other properties are unchecked.", "properties": {"barrier for holes": {"bar": "missed, with an error in a change of 0.63 eV, where 0.5 was allowed and predicting no change gives 1.03", "least_change_taken_as_resolved": "0.65 eV"}}, "failed": {"barrier for electrons": "an error in a change of 1.63 eV, against a bar of 0.50 and 1.60 for predicting no change"}}, "known_limit": "Against 12 measured cases on GaN and SiC, ten of this method's conduction edges were within about 0.8 eV, as often high as low. MgO's was about 3 eV too low, and that of an oxide of Al and Ti 1.5 eV too high. So a change in the barrier for electrons between insulators was no better than predicting none. Where our DFT code holds a lanthanide's 4f shell in the core, it uses pslibrary's PAW files with an added f projector. That projector was set by agreement with VASP, so a repeat in VASP isn't wholly independent.", "caveats": ["The learned potential treated Dy as Y. DFT has Dy with its 4f shell in the core, so the edges leave out any 4f levels.", "By our own rule, a cell is partly crystallised if its cations' strongest Bragg peak is over half a perfect crystal's. Glassy ones have 0.15 to 0.4 of it, and some lie between.", "The hybrid's gaps of these glasses can miss those of real films by about 2 eV either way. Silica's is 9.9 eV against a measured 8.9 (Afanas'ev and Stesmans, 2000), and MgO's barriers on GaN are 2.3 eV for holes and 0.1 for electrons, against a measured 1.2 and 2.8 (Supardan and colleagues, 2019)."], "against_photoemission": "This very pair wasn't compared. In the check's ZrO₂ on GaN, the insulator's conduction edge over the channel's valence edge is 0.32 eV below one group's measured value, and the barrier for holes is 0.75 eV above one group's measured value. This design may miss by another amount.", "quench_ps": 13.8, "partly_crystallised": false, "strongest_bragg_peak_of_the_cations": 0.399, "barriers_ev": {"electrons": 1.245, "holes": 1.098}, "r2scan_gap_at_one_k_point_ev": 1.989, "largest_force_left_ev_angstrom": 0.08, "structure_from_learned_potential": {"lattice_angstrom": [[9.567, 5.524, 0.0], [-9.567, 5.524, 0.0], [0.0, 0.0, 44.936]], "sites_fractional": [["Ga", 0.0003, 0.494, 0.6249], ["Ga", 0.1757, 0.8355, 0.627], ["Ga", 0.0049, 0.9959, 0.6261], ["Ga", 0.1646, 0.329, 0.6239], ["Ga", 0.3352, 0.6646, 0.6242], ["Ga", 0.3382, 0.1667, 0.6241], ["Ga", 0.5014, 0.5009, 0.6241], ["Ga", 0.6692, 0.8309, 0.6235], ["Ga", 0.5046, 0.9984, 0.6227], ["Ga", 0.6697, 0.3342, 0.6168], ["Ga", 0.8313, 0.6625, 0.6237], ["Ga", 0.8374, 0.1646, 0.6244], ["N", 0.1662, 0.665, 0.6113], ["N", 0.3374, 0.9992, 0.6098], ["N", 0.1699, 0.1639, 0.6107], ["N", 0.3323, 0.4963, 0.61], ["N", 0.5027, 0.8315, 0.6095], ["N", 0.5031, 0.3357, 0.6093], ["N", 0.666, 0.6653, 0.6089], ["N", 0.8384, 0.9978, 0.6107], ["N", 0.6718, 0.1674, 0.6094], ["N", 0.8375, 0.4994, 0.6091], ["N", 0.0041, 0.8281, 0.6114], ["N", 0.0003, 0.329, 0.6091], ["Ga", 0.1665, 0.667, 0.5675], ["Ga", 0.333, 0.9992, 0.5667], ["Ga", 0.1665, 0.166, 0.5671], ["Ga", 0.3328, 0.4995, 0.5667], ["Ga", 0.5003, 0.8324, 0.5664], ["Ga", 0.4988, 0.3339, 0.5656], ["Ga", 0.6663, 0.6666, 0.5662], ["Ga", 0.8346, 0.9996, 0.567], ["Ga", 0.6677, 0.1655, 0.5656], ["Ga", 0.8358, 0.5018, 0.5656], ["Ga", 0.0013, 0.833, 0.5675], ["Ga", 0.0003, 0.3329, 0.5664], ["N", 0.0, 0.5, 0.5523], ["N", 0.1667, 0.8333, 0.5523], ["N", 0.0, 0.0, 0.5523], ["N", 0.1667, 0.3333, 0.5523], ["N", 0.3333, 0.6667, 0.5523], ["N", 0.3333, 0.1667, 0.5523], ["N", 0.5, 0.5, 0.5523], ["N", 0.6667, 0.8333, 0.5523], ["N", 0.5, 0.0, 0.5523], ["N", 0.6667, 0.3333, 0.5523], ["N", 0.8333, 0.6667, 0.5523], ["N", 0.8333, 0.1667, 0.5523], ["Ga", 0.0, 0.5, 0.5088], ["Ga", 0.1667, 0.8333, 0.5088], ["Ga", 0.0, 0.0, 0.5088], ["Ga", 0.1667, 0.3333, 0.5088], ["Ga", 0.3333, 0.6667, 0.5088], ["Ga", 0.3333, 0.1667, 0.5088], ["Ga", 0.5, 0.5, 0.5088], ["Ga", 0.6667, 0.8333, 0.5088], ["Ga", 0.5, 0.0, 0.5088], ["Ga", 0.6667, 0.3333, 0.5088], ["Ga", 0.8333, 0.6667, 0.5088], ["Ga", 0.8333, 0.1667, 0.5088], ["N", 0.1667, 0.6667, 0.4945], ["N", 0.3333, 1.0, 0.4945], ["N", 0.1667, 0.1667, 0.4945], ["N", 0.3333, 0.5, 0.4945], ["N", 0.5, 0.8333, 0.4945], ["N", 0.5, 0.3333, 0.4945], ["N", 0.6667, 0.6667, 0.4945], ["N", 0.8333, 1.0, 0.4945], ["N", 0.6667, 0.1667, 0.4945], ["N", 0.8333, 0.5, 0.4945], ["N", 0.0, 0.8333, 0.4945], ["N", 1.0, 0.3333, 0.4945], ["Ga", 0.1667, 0.6667, 0.451], ["Ga", 0.3333, 1.0, 0.451], ["Ga", 0.1667, 0.1667, 0.451], ["Ga", 0.3333, 0.5, 0.451], ["Ga", 0.5, 0.8333, 0.451], ["Ga", 0.5, 0.3333, 0.451], ["Ga", 0.6667, 0.6667, 0.451], ["Ga", 0.8333, 1.0, 0.451], ["Ga", 0.6667, 0.1667, 0.451], ["Ga", 0.8333, 0.5, 0.451], ["Ga", 0.0, 0.8333, 0.451], ["Ga", 1.0, 0.3333, 0.451], ["N", 0.0, 0.5, 0.4368], ["N", 0.1667, 0.8333, 0.4368], ["N", 0.0, 0.0, 0.4368], ["N", 0.1667, 0.3333, 0.4368], ["N", 0.3333, 0.6667, 0.4368], ["N", 0.3333, 0.1667, 0.4368], ["N", 0.5, 0.5, 0.4368], ["N", 0.6667, 0.8333, 0.4368], ["N", 0.5, 0.0, 0.4368], ["N", 0.6667, 0.3333, 0.4368], ["N", 0.8333, 0.6667, 0.4368], ["N", 0.8333, 0.1667, 0.4368], ["Ga", 0.0, 0.5, 0.3932], ["Ga", 0.1667, 0.8333, 0.3932], ["Ga", 0.0, 0.0, 0.3932], ["Ga", 0.1667, 0.3333, 0.3932], ["Ga", 0.3333, 0.6667, 0.3932], ["Ga", 0.3333, 0.1667, 0.3932], ["Ga", 0.5, 0.5, 0.3932], ["Ga", 0.6667, 0.8333, 0.3932], ["Ga", 0.5, 0.0, 0.3932], ["Ga", 0.6667, 0.3333, 0.3932], ["Ga", 0.8333, 0.6667, 0.3932], ["Ga", 0.8333, 0.1667, 0.3932], ["N", 0.1667, 0.6667, 0.379], ["N", 0.3333, 1.0, 0.379], ["N", 0.1667, 0.1667, 0.379], ["N", 0.3333, 0.5, 0.379], ["N", 0.5, 0.8333, 0.379], ["N", 0.5, 0.3333, 0.379], ["N", 0.6667, 0.6667, 0.379], ["N", 0.8333, 1.0, 0.379], ["N", 0.6667, 0.1667, 0.379], ["N", 0.8333, 0.5, 0.379], ["N", 0.0, 0.8333, 0.379], ["N", 1.0, 0.3333, 0.379], ["H", 0.3333, 1.0, 0.3563], ["H", 0.1667, 0.1667, 0.3563], ["H", 0.3333, 0.5, 0.3563], ["H", 0.5, 0.8333, 0.3563], ["H", 0.6667, 0.6667, 0.3563], ["H", 0.6667, 0.1667, 0.3563], ["H", 0.8333, 0.5, 0.3563], ["H", 0.0, 0.8333, 0.3563], ["H", 1.0, 0.3333, 0.3563], ["Ga", 0.9933, 0.4985, 0.9987], ["Ga", 0.164, 0.8304, 0.9997], ["Ga", 0.997, 0.9972, 0.9999], ["Ga", 0.1616, 0.3366, 0.9992], ["Ga", 0.3293, 0.6651, 0.9976], ["Ga", 0.33, 0.1684, 0.0014], ["Ga", 0.499, 0.5036, 0.9972], ["Ga", 0.6628, 0.8351, 0.0017], ["Ga", 0.498, 0.002, 0.002], ["Ga", 0.6632, 0.3332, 0.9973], ["Ga", 0.8292, 0.6686, 0.9994], ["Ga", 0.8301, 0.1645, 0.0015], ["N", 0.1628, 0.6627, 0.0135], ["N", 0.329, 0.0001, 0.0143], ["N", 0.1621, 0.1686, 0.0135], ["N", 0.3309, 0.4993, 0.013], ["N", 0.4937, 0.8318, 0.0142], ["N", 0.4983, 0.3367, 0.0131], ["N", 0.6633, 0.6678, 0.0142], ["N", 0.8325, 0.9989, 0.0148], ["N", 0.6659, 0.1701, 0.0147], ["N", 0.827, 0.5005, 0.0129], ["N", 0.9976, 0.8321, 0.0144], ["N", 0.9965, 0.3332, 0.0144], ["Ga", 0.1664, 0.6657, 0.0571], ["Ga", 0.3324, 0.9996, 0.0579], ["Ga", 0.1659, 0.1672, 0.0575], ["Ga", 0.3336, 0.4999, 0.0568], ["Ga", 0.4985, 0.8322, 0.0577], ["Ga", 0.5009, 0.3349, 0.0569], ["Ga", 0.6663, 0.6662, 0.0575], ["Ga", 0.8337, 0.9998, 0.0581], ["Ga", 0.667, 0.168, 0.0579], ["Ga", 0.8323, 0.4999, 0.0569], ["Ga", 0.9996, 0.833, 0.0576], ["Ga", 0.0002, 0.3338, 0.0577], ["N", 0.0, 0.5, 0.072], ["N", 0.1667, 0.8333, 0.072], ["N", 0.0, 0.0, 0.072], ["N", 0.1667, 0.3333, 0.072], ["N", 0.3333, 0.6667, 0.072], ["N", 0.3333, 0.1667, 0.072], ["N", 0.5, 0.5, 0.072], ["N", 0.6667, 0.8333, 0.072], ["N", 0.5, 0.0, 0.072], ["N", 0.6667, 0.3333, 0.072], ["N", 0.8333, 0.6667, 0.072], ["N", 0.8333, 0.1667, 0.072], ["Ga", 0.0, 0.5, 0.1156], ["Ga", 0.1667, 0.8333, 0.1156], ["Ga", 0.0, 0.0, 0.1156], ["Ga", 0.1667, 0.3333, 0.1156], ["Ga", 0.3333, 0.6667, 0.1156], ["Ga", 0.3333, 0.1667, 0.1156], ["Ga", 0.5, 0.5, 0.1156], ["Ga", 0.6667, 0.8333, 0.1156], ["Ga", 0.5, 0.0, 0.1156], ["Ga", 0.6667, 0.3333, 0.1156], ["Ga", 0.8333, 0.6667, 0.1156], ["Ga", 0.8333, 0.1667, 0.1156], ["N", 0.1667, 0.6667, 0.1298], ["N", 0.3333, 1.0, 0.1298], ["N", 0.1667, 0.1667, 0.1298], ["N", 0.3333, 0.5, 0.1298], ["N", 0.5, 0.8333, 0.1298], ["N", 0.5, 0.3333, 0.1298], ["N", 0.6667, 0.6667, 0.1298], ["N", 0.8333, 1.0, 0.1298], ["N", 0.6667, 0.1667, 0.1298], ["N", 0.8333, 0.5, 0.1298], ["N", 0.0, 0.8333, 0.1298], ["N", 1.0, 0.3333, 0.1298], ["Ga", 0.1667, 0.6667, 0.1734], ["Ga", 0.3333, 1.0, 0.1734], ["Ga", 0.1667, 0.1667, 0.1734], ["Ga", 0.3333, 0.5, 0.1734], ["Ga", 0.5, 0.8333, 0.1734], ["Ga", 0.5, 0.3333, 0.1734], ["Ga", 0.6667, 0.6667, 0.1734], ["Ga", 0.8333, 1.0, 0.1734], ["Ga", 0.6667, 0.1667, 0.1734], ["Ga", 0.8333, 0.5, 0.1734], ["Ga", 0.0, 0.8333, 0.1734], ["Ga", 1.0, 0.3333, 0.1734], ["N", 0.0, 0.5, 0.1876], ["N", 0.1667, 0.8333, 0.1876], ["N", 0.0, 0.0, 0.1876], ["N", 0.1667, 0.3333, 0.1876], ["N", 0.3333, 0.6667, 0.1876], ["N", 0.3333, 0.1667, 0.1876], ["N", 0.5, 0.5, 0.1876], ["N", 0.6667, 0.8333, 0.1876], ["N", 0.5, 0.0, 0.1876], ["N", 0.6667, 0.3333, 0.1876], ["N", 0.8333, 0.6667, 0.1876], ["N", 0.8333, 0.1667, 0.1876], ["Ga", 0.0, 0.5, 0.2312], ["Ga", 0.1667, 0.8333, 0.2312], ["Ga", 0.0, 0.0, 0.2312], ["Ga", 0.1667, 0.3333, 0.2312], ["Ga", 0.3333, 0.6667, 0.2312], ["Ga", 0.3333, 0.1667, 0.2312], ["Ga", 0.5, 0.5, 0.2312], ["Ga", 0.6667, 0.8333, 0.2312], ["Ga", 0.5, 0.0, 0.2312], ["Ga", 0.6667, 0.3333, 0.2312], ["Ga", 0.8333, 0.6667, 0.2312], ["Ga", 0.8333, 0.1667, 0.2312], ["N", 0.1667, 0.6667, 0.2454], ["N", 0.3333, 1.0, 0.2454], ["N", 0.1667, 0.1667, 0.2454], ["N", 0.3333, 0.5, 0.2454], ["N", 0.5, 0.8333, 0.2454], ["N", 0.5, 0.3333, 0.2454], ["N", 0.6667, 0.6667, 0.2454], ["N", 0.8333, 1.0, 0.2454], ["N", 0.6667, 0.1667, 0.2454], ["N", 0.8333, 0.5, 0.2454], ["N", 0.0, 0.8333, 0.2454], ["N", 1.0, 0.3333, 0.2454], ["H", 0.3333, 1.0, 0.2681], ["H", 0.1667, 0.1667, 0.2681], ["H", 0.3333, 0.5, 0.2681], ["H", 0.5, 0.8333, 0.2681], ["H", 0.6667, 0.6667, 0.2681], ["H", 0.6667, 0.1667, 0.2681], ["H", 0.8333, 0.5, 0.2681], ["H", 0.0, 0.8333, 0.2681], ["H", 1.0, 0.3333, 0.2681], ["O", 0.832, 0.1455, 0.6657], ["O", 0.4789, 0.8848, 0.7121], ["O", 0.4377, 0.5641, 0.8423], ["O", 0.9673, 0.4449, 0.6637], ["O", 0.5092, 0.0204, 0.9612], ["O", 0.6807, 0.5641, 0.8661], ["Zr", 0.3131, 0.4228, 0.6935], ["Zr", 0.6512, 0.01, 0.9334], ["O", 0.8563, 0.9514, 0.7845], ["Zr", 0.6755, 0.979, 0.692], ["O", 0.8551, 0.6915, 0.8217], ["O", 0.5158, 0.5397, 0.9567], ["Zr", 0.0115, 0.8205, 0.9336], ["O", 0.0422, 0.5769, 0.7673], ["O", 0.9993, 0.6963, 0.8965], ["O", 0.0926, 0.293, 0.7294], ["O", 0.4209, 0.0841, 0.8334], ["Zr", 0.4669, 0.41, 0.8777], ["O", 0.0565, 0.3453, 0.7852], ["Zr", 0.0122, 0.1602, 0.865], ["O", 0.5392, 0.0159, 0.663], ["O", 0.6229, 0.6858, 0.7727], ["O", 0.5971, 0.1918, 0.714], ["Dy", 0.2265, 0.0331, 0.8616], ["O", 0.0054, 0.1686, 0.9082], ["Zr", 0.3963, 0.9218, 0.8063], ["O", 0.5026, 0.5971, 0.9011], ["O", 0.1453, 0.8125, 0.9594], ["O", 0.4704, 0.5891, 0.7184], ["O", 0.8066, 0.1461, 0.7845], ["Zr", 0.1602, 0.4943, 0.7534], ["O", 0.9545, 0.4555, 0.9593], ["O", 0.5271, 0.1082, 0.7772], ["O", 0.2658, 0.0013, 0.7211], ["O", 0.992, 0.9727, 0.8556], ["O", 0.5369, 0.9241, 0.8418], ["O", 0.6883, 0.7962, 0.8381], ["O", 0.2156, 0.9238, 0.787], ["O", 0.8366, 0.8004, 0.9055], ["Zr", 0.9464, 0.3147, 0.9331], ["Zr", 0.9, 0.3278, 0.8167], ["Zr", 0.9812, 0.1509, 0.7624], ["O", 0.1794, 0.5132, 0.7065], ["O", 0.6359, 0.8677, 0.9025], ["O", 0.7686, 0.3604, 0.7786], ["Zr", 0.8964, 0.7577, 0.8659], ["O", 0.1046, 0.8095, 0.8469], ["Dy", 0.1161, 0.6161, 0.8712], ["O", 0.3055, 0.3449, 0.9092], ["O", 0.4937, 0.2508, 0.8915], ["O", 0.3442, 0.5064, 0.771], ["O", 0.1469, 0.3174, 0.6652], ["O", 0.2503, 0.7292, 0.814], ["Zr", 0.2347, 0.0797, 0.7618], ["Zr", 0.7157, 0.9599, 0.8141], ["O", 0.4944, 0.0208, 0.9071], ["O", 0.6792, 0.5261, 0.7268], ["Zr", 0.1604, 0.167, 0.9343], ["Zr", 0.4981, 0.7506, 0.7491], ["O", 0.3232, 0.1701, 0.9592], ["Zr", 0.71, 0.2052, 0.7503], ["O", 0.823, 0.1434, 0.9603], ["O", 0.6268, 0.4737, 0.7876], ["O", 0.3577, 0.3134, 0.7208], ["O", 0.8245, 0.1243, 0.8428], ["O", 0.3357, 0.6692, 0.6645], ["O", 0.7121, 0.2914, 0.8346], ["Dy", 0.2579, 0.3682, 0.8158], ["O", 0.2254, 0.8672, 0.6687], ["Zr", 0.8986, 0.5722, 0.7351], ["O", 0.1398, 0.1632, 0.787], ["Zr", 0.6371, 0.5929, 0.8231], ["O", 0.5459, 0.8829, 0.7844], ["O", 0.3242, 0.6813, 0.8872], ["O", 0.4809, 0.3695, 0.8327], ["O", 0.1665, 0.0129, 0.9087], ["O", 0.6877, 0.8349, 0.7232], ["O", 0.8143, 0.1184, 0.7242], ["Zr", 0.6676, 0.655, 0.6914], ["O", 0.3235, 0.6467, 0.9569], ["O", 0.984, 0.5289, 0.8296], ["O", 0.6298, 0.3087, 0.9565], ["O", 0.8709, 0.7588, 0.7124], ["O", 0.4025, 0.2607, 0.7747], ["Zr", 0.4756, 0.1636, 0.9351], ["O", 0.775, 0.6194, 0.6618], ["Zr", 0.2978, 0.5263, 0.924], ["Zr", 0.82, 0.8058, 0.7547], ["O", 0.6752, 0.827, 0.6652], ["O", 0.2991, 0.7045, 0.7444], ["O", 0.9302, 0.7183, 0.767], ["O", 0.7692, 0.1962, 0.9066], ["O", 0.0711, 0.3445, 0.8418], ["Zr", 0.2653, 0.7279, 0.6983], ["O", 0.0349, 0.0018, 0.7385], ["O", 0.0177, 0.9965, 0.9583], ["O", 0.1439, 0.3334, 0.9561], ["O", 0.3869, 0.1843, 0.6632], ["O", 0.0292, 0.9752, 0.6658], ["Zr", 0.4964, 0.4543, 0.7525], ["O", 0.8259, 0.6975, 0.958], ["O", 0.1008, 0.4589, 0.9052], ["O", 0.4853, 0.5027, 0.6652], ["O", 0.6611, 0.8529, 0.9601], ["Dy", 0.614, 0.1325, 0.869], ["Zr", 0.9726, 0.315, 0.6928], ["Zr", 0.5095, 0.7479, 0.8691], ["O", 0.223, 0.2277, 0.8546], ["Zr", 0.07, 0.8939, 0.6997], ["O", 0.8867, 0.3857, 0.7248], ["Zr", 0.0483, 0.7077, 0.8044], ["Zr", 0.4293, 0.0774, 0.691], ["O", 0.0645, 0.6965, 0.7092], ["Zr", 0.5664, 0.2769, 0.8047], ["Zr", 0.6647, 0.7087, 0.9338]]}, "structure_after_r2scan": {"lattice_angstrom": [[9.567, 5.524, 0.0], [-9.567, 5.524, 0.0], [0.0, 0.0, 44.936]], "sites_fractional": [["Ga", 0.0003, 0.4947, 0.6256], ["Ga", 0.1757, 0.8359, 0.6272], ["Ga", 0.0053, 0.9963, 0.6267], ["Ga", 0.1641, 0.3291, 0.6245], ["Ga", 0.3353, 0.6645, 0.6249], ["Ga", 0.3387, 0.1677, 0.6242], ["Ga", 0.5021, 0.5019, 0.6244], ["Ga", 0.6695, 0.8321, 0.6244], ["Ga", 0.504, 0.998, 0.6226], ["Ga", 0.6694, 0.3342, 0.6174], ["Ga", 0.8322, 0.6635, 0.6241], ["Ga", 0.8369, 0.1649, 0.625], ["N", 0.1669, 0.6657, 0.6117], ["N", 0.3371, 0.9997, 0.61], ["N", 0.1698, 0.1644, 0.611], ["N", 0.3323, 0.4964, 0.6104], ["N", 0.5026, 0.8309, 0.6098], ["N", 0.5035, 0.3366, 0.6094], ["N", 0.6668, 0.6666, 0.6093], ["N", 0.8388, 0.9987, 0.6111], ["N", 0.6715, 0.1674, 0.6096], ["N", 0.8373, 0.4998, 0.6095], ["N", 0.0048, 0.8293, 0.6115], ["N", 0.0001, 0.3296, 0.6096], ["Ga", 0.1666, 0.6671, 0.5677], ["Ga", 0.3328, 0.9993, 0.5667], ["Ga", 0.1664, 0.1662, 0.5673], ["Ga", 0.3327, 0.4995, 0.567], ["Ga", 0.5003, 0.8321, 0.5666], ["Ga", 0.4989, 0.3341, 0.5658], ["Ga", 0.6664, 0.6669, 0.5665], ["Ga", 0.8346, 0.9996, 0.5673], ["Ga", 0.6677, 0.1656, 0.5657], ["Ga", 0.8358, 0.5019, 0.5659], ["Ga", 0.0014, 0.8332, 0.5676], ["Ga", 0.0002, 0.333, 0.5667], ["N", 0.0, 0.5, 0.5523], ["N", 0.1667, 0.8333, 0.5523], ["N", 0.0, 0.0, 0.5523], ["N", 0.1667, 0.3333, 0.5523], ["N", 0.3333, 0.6667, 0.5523], ["N", 0.3333, 0.1667, 0.5523], ["N", 0.5, 0.5, 0.5523], ["N", 0.6667, 0.8333, 0.5523], ["N", 0.5, 0.0, 0.5523], ["N", 0.6667, 0.3333, 0.5523], ["N", 0.8333, 0.6667, 0.5523], ["N", 0.8333, 0.1667, 0.5523], ["Ga", 0.0, 0.5, 0.5088], ["Ga", 0.1667, 0.8333, 0.5088], ["Ga", 0.0, 0.0, 0.5088], ["Ga", 0.1667, 0.3333, 0.5088], ["Ga", 0.3333, 0.6667, 0.5088], ["Ga", 0.3333, 0.1667, 0.5088], ["Ga", 0.5, 0.5, 0.5088], ["Ga", 0.6667, 0.8333, 0.5088], ["Ga", 0.5, 0.0, 0.5088], ["Ga", 0.6667, 0.3333, 0.5088], ["Ga", 0.8333, 0.6667, 0.5088], ["Ga", 0.8333, 0.1667, 0.5088], ["N", 0.1667, 0.6667, 0.4945], ["N", 0.3333, 1.0, 0.4945], ["N", 0.1667, 0.1667, 0.4945], ["N", 0.3333, 0.5, 0.4945], ["N", 0.5, 0.8333, 0.4945], ["N", 0.5, 0.3333, 0.4945], ["N", 0.6667, 0.6667, 0.4945], ["N", 0.8333, 1.0, 0.4945], ["N", 0.6667, 0.1667, 0.4945], ["N", 0.8333, 0.5, 0.4945], ["N", 0.0, 0.8333, 0.4945], ["N", 1.0, 0.3333, 0.4945], ["Ga", 0.1667, 0.6667, 0.451], ["Ga", 0.3333, 1.0, 0.451], ["Ga", 0.1667, 0.1667, 0.451], ["Ga", 0.3333, 0.5, 0.451], ["Ga", 0.5, 0.8333, 0.451], ["Ga", 0.5, 0.3333, 0.451], ["Ga", 0.6667, 0.6667, 0.451], ["Ga", 0.8333, 1.0, 0.451], ["Ga", 0.6667, 0.1667, 0.451], ["Ga", 0.8333, 0.5, 0.451], ["Ga", 0.0, 0.8333, 0.451], ["Ga", 1.0, 0.3333, 0.451], ["N", 0.0, 0.5, 0.4368], ["N", 0.1667, 0.8333, 0.4368], ["N", 0.0, 0.0, 0.4368], ["N", 0.1667, 0.3333, 0.4368], ["N", 0.3333, 0.6667, 0.4368], ["N", 0.3333, 0.1667, 0.4368], ["N", 0.5, 0.5, 0.4368], ["N", 0.6667, 0.8333, 0.4368], ["N", 0.5, 0.0, 0.4368], ["N", 0.6667, 0.3333, 0.4368], ["N", 0.8333, 0.6667, 0.4368], ["N", 0.8333, 0.1667, 0.4368], ["Ga", 0.0, 0.5, 0.3932], ["Ga", 0.1667, 0.8333, 0.3932], ["Ga", 0.0, 0.0, 0.3932], ["Ga", 0.1667, 0.3333, 0.3932], ["Ga", 0.3333, 0.6667, 0.3932], ["Ga", 0.3333, 0.1667, 0.3932], ["Ga", 0.5, 0.5, 0.3932], ["Ga", 0.6667, 0.8333, 0.3932], ["Ga", 0.5, 0.0, 0.3932], ["Ga", 0.6667, 0.3333, 0.3932], ["Ga", 0.8333, 0.6667, 0.3932], ["Ga", 0.8333, 0.1667, 0.3932], ["N", 0.1667, 0.6667, 0.379], ["N", 0.3333, 1.0, 0.379], ["N", 0.1667, 0.1667, 0.379], ["N", 0.3333, 0.5, 0.379], ["N", 0.5, 0.8333, 0.379], ["N", 0.5, 0.3333, 0.379], ["N", 0.6667, 0.6667, 0.379], ["N", 0.8333, 1.0, 0.379], ["N", 0.6667, 0.1667, 0.379], ["N", 0.8333, 0.5, 0.379], ["N", 0.0, 0.8333, 0.379], ["N", 1.0, 0.3333, 0.379], ["H", 0.3333, 1.0, 0.3563], ["H", 0.1667, 0.1667, 0.3563], ["H", 0.3333, 0.5, 0.3563], ["H", 0.5, 0.8333, 0.3563], ["H", 0.6667, 0.6667, 0.3563], ["H", 0.6667, 0.1667, 0.3563], ["H", 0.8333, 0.5, 0.3563], ["H", 0.0, 0.8333, 0.3563], ["H", 1.0, 0.3333, 0.3563], ["Ga", 0.9944, 0.4999, 0.9993], ["Ga", 0.1645, 0.8315, 0.0003], ["Ga", 0.9986, 0.9988, 0.0], ["Ga", 0.1627, 0.338, 0.9994], ["Ga", 0.3303, 0.6661, 0.9982], ["Ga", 0.3313, 0.1701, 0.0015], ["Ga", 0.5005, 0.5054, 0.9977], ["Ga", 0.664, 0.8369, 0.0018], ["Ga", 0.4989, 0.0036, 0.0021], ["Ga", 0.6645, 0.3345, 0.9982], ["Ga", 0.8303, 0.6708, 0.9996], ["Ga", 0.8312, 0.1662, 0.0016], ["N", 0.164, 0.6641, 0.0138], ["N", 0.3299, 0.0016, 0.0144], ["N", 0.1636, 0.1702, 0.0137], ["N", 0.332, 0.5004, 0.0133], ["N", 0.4948, 0.8334, 0.0143], ["N", 0.4994, 0.338, 0.0135], ["N", 0.6646, 0.6701, 0.0145], ["N", 0.8339, 0.0005, 0.0148], ["N", 0.6671, 0.1711, 0.015], ["N", 0.8284, 0.5027, 0.0132], ["N", 0.9985, 0.8339, 0.0147], ["N", 0.9974, 0.3343, 0.0146], ["Ga", 0.1665, 0.6659, 0.0572], ["Ga", 0.3324, 0.9999, 0.0579], ["Ga", 0.166, 0.1675, 0.0575], ["Ga", 0.3336, 0.5, 0.0569], ["Ga", 0.4986, 0.8326, 0.0578], ["Ga", 0.5008, 0.335, 0.0571], ["Ga", 0.6664, 0.6665, 0.0576], ["Ga", 0.8339, 0.0, 0.058], ["Ga", 0.6672, 0.1682, 0.058], ["Ga", 0.8325, 0.5003, 0.057], ["Ga", 0.9995, 0.8331, 0.0577], ["Ga", 0.0002, 0.3338, 0.0577], ["N", 0.0, 0.5, 0.072], ["N", 0.1667, 0.8333, 0.072], ["N", 0.0, 0.0, 0.072], ["N", 0.1667, 0.3333, 0.072], ["N", 0.3333, 0.6667, 0.072], ["N", 0.3333, 0.1667, 0.072], ["N", 0.5, 0.5, 0.072], ["N", 0.6667, 0.8333, 0.072], ["N", 0.5, 0.0, 0.072], ["N", 0.6667, 0.3333, 0.072], ["N", 0.8333, 0.6667, 0.072], ["N", 0.8333, 0.1667, 0.072], ["Ga", 0.0, 0.5, 0.1156], ["Ga", 0.1667, 0.8333, 0.1156], ["Ga", 0.0, 0.0, 0.1156], ["Ga", 0.1667, 0.3333, 0.1156], ["Ga", 0.3333, 0.6667, 0.1156], ["Ga", 0.3333, 0.1667, 0.1156], ["Ga", 0.5, 0.5, 0.1156], ["Ga", 0.6667, 0.8333, 0.1156], ["Ga", 0.5, 0.0, 0.1156], ["Ga", 0.6667, 0.3333, 0.1156], ["Ga", 0.8333, 0.6667, 0.1156], ["Ga", 0.8333, 0.1667, 0.1156], ["N", 0.1667, 0.6667, 0.1298], ["N", 0.3333, 1.0, 0.1298], ["N", 0.1667, 0.1667, 0.1298], ["N", 0.3333, 0.5, 0.1298], ["N", 0.5, 0.8333, 0.1298], ["N", 0.5, 0.3333, 0.1298], ["N", 0.6667, 0.6667, 0.1298], ["N", 0.8333, 1.0, 0.1298], ["N", 0.6667, 0.1667, 0.1298], ["N", 0.8333, 0.5, 0.1298], ["N", 0.0, 0.8333, 0.1298], ["N", 1.0, 0.3333, 0.1298], ["Ga", 0.1667, 0.6667, 0.1734], ["Ga", 0.3333, 1.0, 0.1734], ["Ga", 0.1667, 0.1667, 0.1734], ["Ga", 0.3333, 0.5, 0.1734], ["Ga", 0.5, 0.8333, 0.1734], ["Ga", 0.5, 0.3333, 0.1734], ["Ga", 0.6667, 0.6667, 0.1734], ["Ga", 0.8333, 1.0, 0.1734], ["Ga", 0.6667, 0.1667, 0.1734], ["Ga", 0.8333, 0.5, 0.1734], ["Ga", 0.0, 0.8333, 0.1734], ["Ga", 1.0, 0.3333, 0.1734], ["N", 0.0, 0.5, 0.1876], ["N", 0.1667, 0.8333, 0.1876], ["N", 0.0, 0.0, 0.1876], ["N", 0.1667, 0.3333, 0.1876], ["N", 0.3333, 0.6667, 0.1876], ["N", 0.3333, 0.1667, 0.1876], ["N", 0.5, 0.5, 0.1876], ["N", 0.6667, 0.8333, 0.1876], ["N", 0.5, 0.0, 0.1876], ["N", 0.6667, 0.3333, 0.1876], ["N", 0.8333, 0.6667, 0.1876], ["N", 0.8333, 0.1667, 0.1876], ["Ga", 0.0, 0.5, 0.2312], ["Ga", 0.1667, 0.8333, 0.2312], ["Ga", 0.0, 0.0, 0.2312], ["Ga", 0.1667, 0.3333, 0.2312], ["Ga", 0.3333, 0.6667, 0.2312], ["Ga", 0.3333, 0.1667, 0.2312], ["Ga", 0.5, 0.5, 0.2312], ["Ga", 0.6667, 0.8333, 0.2312], ["Ga", 0.5, 0.0, 0.2312], ["Ga", 0.6667, 0.3333, 0.2312], ["Ga", 0.8333, 0.6667, 0.2312], ["Ga", 0.8333, 0.1667, 0.2312], ["N", 0.1667, 0.6667, 0.2454], ["N", 0.3333, 1.0, 0.2454], ["N", 0.1667, 0.1667, 0.2454], ["N", 0.3333, 0.5, 0.2454], ["N", 0.5, 0.8333, 0.2454], ["N", 0.5, 0.3333, 0.2454], ["N", 0.6667, 0.6667, 0.2454], ["N", 0.8333, 1.0, 0.2454], ["N", 0.6667, 0.1667, 0.2454], ["N", 0.8333, 0.5, 0.2454], ["N", 0.0, 0.8333, 0.2454], ["N", 1.0, 0.3333, 0.2454], ["H", 0.3333, 1.0, 0.2681], ["H", 0.1667, 0.1667, 0.2681], ["H", 0.3333, 0.5, 0.2681], ["H", 0.5, 0.8333, 0.2681], ["H", 0.6667, 0.6667, 0.2681], ["H", 0.6667, 0.1667, 0.2681], ["H", 0.8333, 0.5, 0.2681], ["H", 0.0, 0.8333, 0.2681], ["H", 1.0, 0.3333, 0.2681], ["O", 0.8298, 0.1496, 0.6663], ["O", 0.4742, 0.8802, 0.7123], ["O", 0.4345, 0.5666, 0.8431], ["O", 0.9715, 0.4525, 0.6648], ["O", 0.5097, 0.0238, 0.9615], ["O", 0.6775, 0.5696, 0.8664], ["Zr", 0.317, 0.432, 0.6927], ["Zr", 0.651, 0.0135, 0.9335], ["O", 0.8582, 0.9571, 0.7857], ["Zr", 0.6736, 0.9843, 0.693], ["O", 0.8513, 0.6956, 0.8221], ["O", 0.5194, 0.5449, 0.9576], ["Zr", 0.0123, 0.8223, 0.9334], ["O", 0.0389, 0.5767, 0.7693], ["O", 0.9984, 0.6987, 0.8966], ["O", 0.0898, 0.2955, 0.7303], ["O", 0.4192, 0.0872, 0.834], ["Zr", 0.4642, 0.4134, 0.8774], ["O", 0.0601, 0.349, 0.7865], ["Zr", 0.0109, 0.1686, 0.8655], ["O", 0.5332, 0.0096, 0.6628], ["O", 0.6229, 0.6911, 0.7733], ["O", 0.6004, 0.1757, 0.7126], ["Dy", 0.2227, 0.0384, 0.8611], ["O", 0.0055, 0.1729, 0.9087], ["Zr", 0.3948, 0.9242, 0.807], ["O", 0.5009, 0.6007, 0.9015], ["O", 0.1422, 0.814, 0.9602], ["O", 0.4735, 0.5951, 0.7186], ["O", 0.8075, 0.1532, 0.7851], ["Zr", 0.1578, 0.4966, 0.7539], ["O", 0.9566, 0.4573, 0.9601], ["O", 0.5282, 0.111, 0.7776], ["O", 0.2667, 0.0053, 0.7213], ["O", 0.9898, 0.9801, 0.857], ["O", 0.5378, 0.9307, 0.8424], ["O", 0.6863, 0.8012, 0.8386], ["O", 0.2143, 0.9262, 0.7879], ["O", 0.8367, 0.8029, 0.9062], ["Zr", 0.9458, 0.318, 0.933], ["Zr", 0.9003, 0.3352, 0.817], ["Zr", 0.9829, 0.155, 0.7631], ["O", 0.1792, 0.5145, 0.7073], ["O", 0.6338, 0.8691, 0.9031], ["O", 0.7643, 0.3657, 0.7779], ["Zr", 0.8939, 0.7628, 0.8661], ["O", 0.098, 0.8156, 0.8475], ["Dy", 0.1177, 0.6211, 0.8705], ["O", 0.3072, 0.3497, 0.9101], ["O", 0.499, 0.26, 0.8919], ["O", 0.3433, 0.5111, 0.7715], ["O", 0.1462, 0.3195, 0.6658], ["O", 0.2479, 0.7356, 0.8184], ["Zr", 0.2349, 0.0817, 0.7621], ["Zr", 0.7143, 0.9651, 0.8144], ["O", 0.4956, 0.026, 0.9076], ["O", 0.6779, 0.5265, 0.727], ["Zr", 0.1616, 0.1698, 0.9343], ["Zr", 0.496, 0.7532, 0.7493], ["O", 0.3255, 0.1741, 0.9595], ["Zr", 0.7107, 0.2072, 0.7506], ["O", 0.8232, 0.1472, 0.9605], ["O", 0.6243, 0.4783, 0.7877], ["O", 0.3574, 0.3221, 0.7205], ["O", 0.8235, 0.1302, 0.8433], ["O", 0.3346, 0.6626, 0.6653], ["O", 0.7113, 0.2968, 0.8342], ["Dy", 0.2555, 0.3746, 0.8161], ["O", 0.2238, 0.8661, 0.6693], ["Zr", 0.8953, 0.5731, 0.7364], ["O", 0.1423, 0.1671, 0.7879], ["Zr", 0.634, 0.5967, 0.8231], ["O", 0.5422, 0.8832, 0.7852], ["O", 0.3248, 0.6875, 0.8881], ["O", 0.4789, 0.3727, 0.8326], ["O", 0.1696, 0.017, 0.9087], ["O", 0.6883, 0.8406, 0.7241], ["O", 0.815, 0.1187, 0.7254], ["Zr", 0.6715, 0.661, 0.6916], ["O", 0.324, 0.6476, 0.9576], ["O", 0.9771, 0.5337, 0.8304], ["O", 0.6326, 0.3101, 0.9576], ["O", 0.8709, 0.7622, 0.7137], ["O", 0.4029, 0.2635, 0.774], ["Zr", 0.4793, 0.1707, 0.935], ["O", 0.7846, 0.6297, 0.6628], ["Zr", 0.2969, 0.5308, 0.9239], ["Zr", 0.8203, 0.8128, 0.7554], ["O", 0.6754, 0.8312, 0.6661], ["O", 0.2957, 0.7066, 0.7455], ["O", 0.9254, 0.7191, 0.768], ["O", 0.7683, 0.201, 0.9069], ["O", 0.0706, 0.3566, 0.8431], ["Zr", 0.263, 0.7265, 0.6987], ["O", 0.0352, 0.0032, 0.7397], ["O", 0.0211, 0.0013, 0.9587], ["O", 0.1446, 0.3345, 0.9568], ["O", 0.3869, 0.1865, 0.6634], ["O", 0.0288, 0.9769, 0.6665], ["Zr", 0.4959, 0.4592, 0.7524], ["O", 0.8272, 0.7027, 0.9586], ["O", 0.1003, 0.4647, 0.9057], ["O", 0.4912, 0.5071, 0.6655], ["O", 0.6609, 0.8561, 0.9604], ["Dy", 0.6126, 0.1376, 0.8689], ["Zr", 0.9734, 0.3178, 0.6933], ["Zr", 0.5082, 0.7518, 0.8694], ["O", 0.2218, 0.2356, 0.8555], ["Zr", 0.0693, 0.895, 0.7002], ["O", 0.8889, 0.3884, 0.7259], ["Zr", 0.0439, 0.7122, 0.8052], ["Zr", 0.4258, 0.0746, 0.6902], ["O", 0.0666, 0.7015, 0.7114], ["Zr", 0.5656, 0.2814, 0.8042], ["Zr", 0.6639, 0.7117, 0.934]]}, "definitions": "The barrier for holes is the channel's valence edge less the insulator's, and that for electrons is the insulator's conduction edge less the channel's. By our own rule, the glass's valence edge passes over one filled level for every 20 anions, which in oxides usually puts it 0.2 to 0.7 eV under the highest, and with nitrogen can put it further. Its conduction edge passes over up to as many empty levels that are spread over fewer than ten atoms.", "run_times": ["r²SCAN and HSE06 on the channel's crystal in our DFT code (4 atoms): 11 s on 16 vCPUs (Intel Xeon).", "melt, quench and vibrations of the glass with PET-MAD, 6 runs (103 atoms): 957 to 1,817 s each on 4 vCPUs (AMD EPYC, Intel Xeon).", "r²SCAN relaxation of the glass in our DFT code, 6 runs (103 atoms): 109 to 394 s each on 16 vCPUs (AMD EPYC, Intel Xeon).", "levels of the glass in our DFT code, once with HSE06 and twice with dielectric-dependent PBE0, 6 runs (103 atoms): 258 to 409 s each on 16 vCPUs (AMD EPYC, Intel Xeon).", "melt and quench of the insulator on the channel with PET-MAD, 10 runs (283 atoms): 874 to 2,782 s each on 16 vCPUs (AMD EPYC, Intel Xeon).", "r²SCAN relaxation of the stack in our DFT code, 10 runs (373 atoms): 318 to 993 s each on 16 vCPUs (AMD EPYC, Intel Xeon)."]}